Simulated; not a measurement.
{"formula": "MgSnAsP", "space_group": "I2_12_12_1", "property": "point defect", "of": {"defect": "Mg on Sn's site"}, "method": {"name": "r²SCAN+rVV10 supercell at one k-point, searched from several starting structures in PBEsol, corrected for its size, and set against HSE06's band edges", "program": "VASP 6.6.1, with our DFT code for the band edges and the permittivity, and pydefect 0.10.1 for the correction", "known_error": "This sort of defect wasn't checked systematically, but donors' levels deeper than 0.1 eV were 0.4 eV from measured ones on average, and anion vacancies' 0.6 eV, and localised holes were up to 0.8 eV too deep; formation energies were 0.5 eV off for Schottky and Frenkel pairs, nearly all in halides, and a like calculation of neutral oxygen vacancies was 0.8 eV off."}, "notes": ["Charges from 0 to −2 were calculated, in a supercell of 48 atoms whose images lie 11.1 Å apart. There, at one mean-value k-point, away from Γ, VASP relaxed nine defect structures with PBEsol, and then, with r²SCAN+rVV10, the best at each charge that the defect held. A relaxation stops, often at its first step in the second functional, once it is predicted to gain under 4 meV more in the first or 8 meV in the second, and that gain is counted. One that runs out of steps may have up to 50 meV left. The size correction (after Kumagai and Oba) uses a static permittivity of 10.9 to 11.8 by axis.", "Only the nearest neighbours are listed, so longer bonds may be left out.", "The remaining notes are on the crystal's structure and ground state.", "The gap in r²SCAN+rVV10 is typically 20 to 30% too narrow, by our tests."], "caution": "Some of these results are doubtful; see the notes after them.", "values": {"host_band_gap_eV": 1.71, "stable_charges": [0, -1, -2], "further_charges_may_be_stable": true, "transition_levels": [{"charges": "0/-1", "above_valence_band_eV": null, "below_conduction_band_eV": null}, {"charges": "-1/-2", "above_valence_band_eV": 0.74, "below_conduction_band_eV": 0.98}], "formation_energy_with_fermi_level_at_valence_band_top_eV": {"0": null, "-1": 2.62, "-2": 3.35}, "formation_energy_with_fermi_level_in_mid_gap_eV": 1.64, "growth_for_these_energies": {"favours_the_defect": "most", "chemical_potentials_from_elements_at_0_K_eV": {"Mg": -1.23, "Sn": -0.02}, "in_equilibrium_with": ["solid Mg₃P₂ from the Materials Project", "solid MgP₄ from the Materials Project", "solid MgSnAs₂ from the Materials Project"]}, "unpaired_electrons": {"-1": 1, "-2": 0}}, "structure": {"cell": {"a": 5.934, "b": 6.011, "c": 11.674}, "sites": [["Mg", "4c", 0, 0.25, 0.1169], ["Sn", "4c", 0, 0.25, 0.6235], ["As", "4a", 0.7562, 0, 0.25], ["P", "4b", 0.25, 0.9916, 0]], "relaxed_in": "r²SCAN+rVV10", "starting_structure": "a calculated one from the Open Quantum Materials Database"}, "ground_state": {"method": "r²SCAN+rVV10", "program": "our DFT code", "energy_above_hull_meV_per_atom": 3, "magnetic_order": "none"}, "notes_on_the_results": {"notes": ["Aligned by the mean electrostatic potential, HSE06's valence-band top lies 0.22 eV below r²SCAN+rVV10's, and its conduction-band bottom 0.11 eV above r²SCAN+rVV10's, whose gap is 1.38 eV with the supercell's settings. These values leave out spin–orbit coupling, which narrows the ground state's gap by 0.04 eV. Unless it is said below, a deep level stays put while those edges move, so its depth changes by that edge's shift.", "The level (0/−1) isn't given: a further hole may well be held like the one before it, but this method can't show how deeply. At the level (−1/−2) the hole is localised on a pair of As that were 4.17 Å apart, though it is at the point of spreading. Its energy is taken from the orbital that it empties, in the distorted cell with that orbital filled, since r²SCAN would spread it out, and moves with the valence-band top from r²SCAN to HSE06. In our tests holes that spread this far over their neighbours came out 0.2 to 0.3 eV too deep in a cell of the usual size. It isn't known whether the defect can turn positive.", "At a charge of −2, it has 2 P at 2.51 Å and 2 As at 2.57 Å, where Sn had 2 P at 2.53 Å and 2 As at 2.60 Å. At a charge of −1 the defect has the localised hole. It is shared by two As, which close from 4.17 to 4.01 Å and hold 39% and 18% of its orbital.", "At a charge of 0 it or the atoms near it can rearrange, but the best such structure that was found misses being stable by 0.08 eV where it comes nearest: it has 2 As at 2.48 Å and 2 P at 2.53 to 2.58 Å, where Sn had 2 P at 2.53 Å and 2 As at 2.60 Å, and lies 0.6 Å off the site, and 2 P atoms have moved 0.9 to 1.0 Å off their sites.", "These energies put the crystal 3 meV per atom above its competing phases of other formulas, which is within the functional's error, so it is taken as level with them, which narrows the chemical potentials' range or fixes them.", "The following capture's numbers are only for information, and aren't settled, since the carrier is loosely trapped, and in GaN such a one's emission came out 0.8 eV too low. At a charge of −1 the defect can capture an electron from the conduction-band bottom, which frees 0.98 eV. The atoms then move, by 3.5 amu^½ Å in mass-weighted distance, and give 0.38 eV to phonons, so the emission peaks at 0.60 eV. Of that relaxation, 0.04 eV is the correction for the cell's size, mostly for the ions' polarisation beyond it. The motion and its forces are only those within the cell. By the forces that set off that motion, the phonons' mean energy is 28 meV, and so the Huang–Rhys factor is 14. That makes the band 0.24 eV wide at half its height in the cold, and 0.34 eV at 300 K. The two states' parabolas cross 0.24 eV up, which is the classical barrier to capture without light. Any error in HSE06's gap passes into these energies.", "These further numbers aren't settled. By r²SCAN+rVV10's own states, at 0, −1 and −2, without the trapped one, (0/−1) lies 0.17 eV above the valence-band top. A carrier in a wide orbital is counted from its band edge there, and moves with it from r²SCAN to HSE06. The energy of so spread a hole depends on the cell. At its one k-point, the perfect crystal's highest filled level lies 0.10 eV below the valence-band top.", "These numbers aren't settled, and are only for information. With the Fermi level at the valence-band top, the formation energy came out at 2.57 eV or less at a charge of 0. A bound isn't a run's energy, but that of the next charge with a weakly bound carrier added.", "With the Fermi level less than 0.04 eV below the conduction-band bottom its energy is below zero, so it would form until it had pushed the Fermi level back."]}, "run_times": {"this_property": ["Our DFT code, r²SCAN single point, 2 runs (8 atoms): 4 s (48 k-points) and 14 s (200 k-points) on 4 vCPUs.", "Our DFT code, r²SCAN single point with band energies, 3 runs (8 atoms): from 5 s (5×5×5 k-mesh, bands at 4 k-points) to 22 s (48 k-points, bands at 76 k-points) on 4 vCPUs, summing to 41 s.", "Our DFT code, HSE06 single point with band energies (8 atoms, 75 k-points, bands at 3 k-points): 69 s on 16 vCPUs (AMD EPYC).", "Our DFT code, r²SCAN DFPT Γ-point phonons, permittivity and Born charges with their ground state (8 atoms, 135 k-points, 540-point k-mesh for the density and further k-points of its own for the field's response): 82 s on 16 vCPUs (AMD EPYC).", "pydefect, finite-size charge corrections, 10 runs: 2 to 3 s each on 4 vCPUs (AMD EPYC), summing to 23 s.", "Its runs, timed or not, include those on the perfect crystal, and any on an element, but not those behind its hull of competing phases."]}}